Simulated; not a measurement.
{"formula": "NdDyCr2O8", "space_group": "F222", "property": "magnetic ground state among collinear orders", "method": {"name": "r²SCAN+U (U = 1 eV on Cr)", "program": "our DFT code", "known_error": "On oxides and halides with a U in our tests, it told rightly whether a magnet has a net moment or is an antiferromagnet in 158 of 184, missed measured ordered moments by 0.3 μB on average, and gave an order to 10 of 11 that really have none. Its competing phases and elements may have used any of our builds. Put on one zero, their energies agreed within 0.13 meV per atom in nine of ten, but about one magnetic run in fifty ended in another state."}, "notes": ["The moments are spins alone, and a site's is that within a sphere whose radius is about 0.4 of its atom's shortest bond.", "A label such as Cr1 counts that element's sites, in the structure's order.", "Nd and Dy are calculated as trivalent, with their 4f electrons held in the core, so those moments and levels are left out. Their PAW files are pslibrary's, regenerated with an added f projector that was set by agreement with VASP.", "With a U, an order of the d orbitals can distort a crystal far more than it really does."], "caution": "Some of these results are doubtful; see the notes after them.", "structure": {"cell": {"a": 6.312, "b": 10.17, "c": 10.271}, "sites": [["Nd", "4a", 0, 0, 0], ["Dy", "4d", 0.25, 0.25, 0.75], ["Cr", "4b", 0, 0, 0.5], ["Cr", "4c", 0.25, 0.25, 0.25], ["O", "16k", 0.0744, 0.1583, 0.1649], ["O", "16k", 0.1673, 0.0905, 0.5938]], "relaxed_in": "r²SCAN+U (U = 1 eV on Cr)", "starting_structure": "a calculated one from the Alexandria database"}, "values": {"magnetic_order_without_4f_moments": "ferromagnetic", "kind_of_order_is_decided_in_this_method": true, "net_moment_without_4f_moments_μB_per_formula_unit": 2.0, "magnetisation_without_4f_moments_T": 0.14, "site_moments_without_4f_moments_μB": {"Cr1": 0.81, "Cr2": 0.78}, "list_of_orders": [{"order": "parallel spins", "energy_meV_per_magnetic_atom": 0}, {"order": "spins opposed in 1/4 of the Cr1–Cr2 pairs at 3.94 Å, half of the Cr1–Cr1 pairs at 5.98 Å and half at 6.03 Å", "energy_meV_per_magnetic_atom": 4.4}, {"order": "spins opposed in half of the Cr1–Cr2 pairs at 3.94 Å, all of the Cr1–Cr1 pairs at 5.98 Å and none at 6.03 Å", "energy_meV_per_magnetic_atom": 6.4}, {"order": "spins opposed in all of the Cr1–Cr2 pairs at 3.94 Å, none of the Cr1–Cr1 pairs at 5.98 Å and none at 6.03 Å", "energy_meV_per_magnetic_atom": 13.3}]}, "ground_state": {"method": "r²SCAN+U", "program": "our DFT code", "energy_above_hull_meV_per_atom": 8}, "notes_on_the_results": {"notes": ["By their coarse meshes of k-points, the list's energies can be several meV off.", "The crystal's structure is within 0.1 Å of space group I-4m2.", "The crystal's relaxation began in space group I-4m2 with 12 atoms in the primitive cell, and didn't keep that symmetry.", "This is the lowest state found from 13 collinear starts. The list's distances and energies, per Cr, are from rougher runs with fewer k-points, on the structure relaxed from parallel spins. With the two compared states relaxed and with the full k-points, the best other state lies 4.3 meV per Cr higher. The list leaves out further states, from +6.9 up.", "The electrons with a U may settle in several states, and this is the lowest that a search found in this cell. The orbitals with a U have less symmetry than the starting structure, and the atoms were free to follow.", "In our tests on oxides of tetravalent or pentavalent Cr, so narrow a gap in r²SCAN with a U was typically a quarter of HSE06's. So it may be several times too narrow, though the only one that we could set against measurement was too wide."]}}